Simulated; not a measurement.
{"formula": "NaBH4", "space_group": "P4_2/nmc", "property": "relaxed structure and ground state", "method": {"name": "r²SCAN", "program": "dft", "in_general": "The crystal is relaxed with density functional theory in a plane-wave PAW code, using r²SCAN, a meta-GGA functional, with spin. DFT starts from a learned potential's guess (PET-MAD or PET-OMat) where that lies near the starting structure, and from the starting structure too where the guess goes far. A few collinear magnetic orders are tried wherever a moment survives, and the relaxation keeps the starting symmetry unless such an order lowers it. All this is at 0 K, for perfectly ordered crystals, without zero-point energy, spin–orbit coupling, a Hubbard U or long-range dispersion forces.", "caveats": ["At room temperature it is cubic, with its BH₄ ions oriented at random. This is the ordered tetragonal form that it takes when cold."]}, "structure": {"origin_choice": 2, "cell": {"a": 4.294, "c": 5.802}, "sites": [["Na", "2a", 0.75, 0.25, 0.75], ["B", "2b", 0.75, 0.25, 0.25], ["H", "8g", 0.25, 0.5175, 0.6295]], "relaxed_in": "r²SCAN", "starting_structure": "a calculated one from the Materials Project", "before_relaxation": {"space_group": "P4_2/nmc", "origin_choice": 2, "cell": {"a": 4.276, "c": 5.799}, "sites": [["Na", "2a", 0.75, 0.25, 0.75], ["B", "2b", 0.75, 0.25, 0.25], ["H", "8g", 0.25, 0.5168, 0.6293]]}}, "values": {"volume_Å3_per_atom": 8.92, "density_g_per_cm3": 1.17, "formation_energy_eV_per_atom": -0.383, "cohesive_energy_eV_per_atom": 3.15, "band_gap_eV": 6.84, "least_direct_gap_eV": 6.89, "magnetic_order": "none"}, "notes_on_the_results": {"notes": ["Relaxed NaBH₄: space group P4_2/nmc, 12 atoms in the primitive cell, 8.92 Å³ per atom, 1.17 g/cm³", "Neighbours: Na has 12 H (4 at 2.42 and 8 at 2.53 Å). B has 4 H at 1.22 Å. H has 1 B at 1.22 Å and 3 Na (1 at 2.42 and 2 at 2.53 Å).", "Formation energy: −0.383 eV per atom, from bcc Na (space group Im-3m), α-rhombohedral B (space group R-3m) and H₂ molecules.", "Magnetism: no moments survive from a start with parallel spins.", "Band gap (r²SCAN): 6.84 eV, indirect, from Γ to a point near k = (0, 0, 0.21). At their nearest, the two edges' k-points lie 0.22 Å⁻¹ apart. The least direct gap is 6.89 eV, at a point near k = (0, 0, 0.17). Here k is in the reciprocal axes of the conventional cell."]}, "run_times": {"this_calculation": ["r²SCAN single point (12 atoms, 96 k-points, spin-polarised): 4 s on 4 vCPUs (Intel Xeon).", "r²SCAN relaxation (12 atoms, 96 k-points, 8 steps): 6 s on 4 vCPUs (Intel Xeon).", "r²SCAN relaxation (12 atoms, 360 k-points, 2 steps): 3 s on 16 vCPUs (AMD EPYC).", "r²SCAN single point with band energies, 2 runs (12 atoms, 96 k-points): 4 s (bands at 17 k-points) and 6 s (bands at 78 k-points) on 4 vCPUs (Intel Xeon).", "Together these used 2.1 vCPU-minutes."]}}